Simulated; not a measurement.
{"formula": "ZnInAlO4", "space_group": "Cmcm", "property": "vacancy", "of": {"defect": "Zn vacancy", "charge": 0}, "method": {"name": "r²SCAN supercell, relaxed in a fixed cell", "program": "dft", "known_error": "In 25 pure metals the vacancy's energy was 0.3 eV from the measured one on average and up to 1.1 eV off, and five vacancies other than O's in compounds with a gap were 0.2 to 1.1 eV too low; no alloy or metallic compound was checked, and of magnetic compounds only two oxides, whose O vacancies were 0.3 and 0.9 eV too high."}, "notes": ["It is in a supercell of 112 atoms that repeats every 11.5 Å.", "In the compound the chemical potential of Zn is at most its element's, and wherever it is lower, the vacancy costs less by as much.", "Only the neutral defect was calculated, though in a crystal with a gap a charged one may cost less.", "The remaining notes are on the crystal's structure and ground state.", "The gap of an oxide of Zn, Cd, In or tetravalent Sn in r²SCAN is often half the real one."], "caution": "Some of these results are doubtful; see the notes after them.", "values": {"formation_energy_with_its_atom_put_in_its_element_eV": 5.85, "the_same_with_no_atom_moved_eV": 6.61, "element_as": "hcp Zn (space group P6_3/mmc)", "change_of_net_moment_muB": 2.0}, "structure": {"cell": {"a": 5.771, "b": 8.797, "c": 6.348}, "sites": [["Zn", "4c", 0, 0.3353, 0.25], ["In", "4a", 0, 0, 0], ["Al", "4c", 0, 0.6494, 0.25], ["O", "8f", 0, 0.2409, 0.5213], ["O", "8g", 0.2355, 0.5143, 0.25]], "relaxed_in": "r²SCAN", "starting_structure": "a calculated one from the Alexandria database"}, "ground_state": {"method": "r²SCAN", "program": "dft", "energy_above_hull_meV_per_atom": 92, "magnetic_order": "none"}, "notes_on_the_results": {"notes": ["Relaxing moves the nearest atoms: 4 O by 0.02 to 0.21 Å outwards.", "The crystal's gap in r²SCAN is 2.22 eV, and the vacancy leaves 2.0 empty states in it, about 0.6 eV above the valence band.", "Many real oxides, nitrides and halides trap a hole on one or two anions beside a cation's vacancy, and a functional without exact exchange tends to spread it. So such a vacancy's empty levels may lie much deeper in the gap, and nothing here shows that it is a shallow acceptor.", "A learned potential (PET-OMat) gave DFT its first guess, and found no other low minimum by pushing the atoms around this vacancy. Three further starting structures for DFT had a new bond between two of the vacancy's anions. Those gave no clearly lower form. Also relaxed: the same site from a starting structure with bonded anions, 1.67 eV higher (its largest move is O's 1.16 Å and its shortest new contact is O–O at 1.51 Å); the same site from a starting structure with bonded anions, 3.14 eV higher (its largest move is O's 0.58 Å and its shortest new contact is O–O at 1.60 Å)."]}, "run_times": {"this_property": ["The learned potential PET-OMat, relaxations of a supercell with a vacancy (111 atoms, 1 defect position): 55 s on 16 vCPUs (AMD EPYC).", "r²SCAN relaxation in a fixed cell, 7 runs (8 k-points): from 23 s (111 atoms, 5 steps) to 2.2 min (111 atoms, 9 steps) on 16 vCPUs, summing to 9.4 min.", "r²SCAN single point, 12 runs (111 atoms, spin-polarised): from 29 s to 2.3 min (both of those: 8 k-points) on 16 vCPUs, summing to 16 min.", "r²SCAN single point, 2 runs (14 atoms): 10 s (64 k-points) and 10 s (128 k-points) on 4 vCPUs.", "Together these used 7.0 vCPU-hours.", "Its runs, timed or not, include those on the perfect crystal, but not any shared ones behind its element's energy."]}}